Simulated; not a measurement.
{"formula": "Cu2ZrTe3", "space_group": "C2/m", "property": "vacancy", "of": {"defect": "Cu vacancy", "site": ["Cu", "4i", 0.2857, 0, 0.576], "charge": 0}, "method": {"name": "r²SCAN+rVV10 supercell, relaxed in a fixed cell", "program": "dft", "known_error": "In 25 pure metals the vacancy's energy was 0.3 eV from the measured one on average and up to 1.1 eV off; no alloy or metallic compound was checked, and of magnetic compounds only two oxides, whose O vacancies were 0.3 and 0.9 eV too high."}, "notes": ["It is in a supercell of 48 atoms that repeats every 10.9 Å.", "In the compound the chemical potential of Cu is at most its element's, and wherever it is lower, the vacancy costs less by as much.", "An element's sites are numbered in the order in which the structure lists them.", "The values leave out spin–orbit coupling.", "The remaining notes are on the crystal's structure and ground state.", "r²SCAN+rVV10 puts Cu's and Ag's filled d levels too high, so such a compound's gap is typically 0.6 to 1.1 eV too narrow, and can close."], "caution": "Some of these results are doubtful; see the notes after them.", "values": {"formation_energy_with_its_atom_put_in_its_element_eV": 0.23, "the_same_with_no_atom_moved_eV": 0.32, "element_as": "fcc Cu (space group Fm-3m)", "change_of_net_moment_muB": 0.0}, "structure": {"cell": {"a": 20.375, "b": 4.062, "c": 7.289, "beta": 98.83}, "sites": [["Cu", "4i", 0.0487, 0, 0.1482], ["Cu", "4i", 0.2857, 0, 0.576], ["Zr", "4i", 0.3539, 0, 0.9493], ["Te", "4i", 0.079, 0, 0.8171], ["Te", "4i", 0.2499, 0, 0.2204], ["Te", "4i", 0.4154, 0, 0.6372]], "relaxed_in": "r²SCAN+rVV10", "starting_structure": "a calculated one from the Materials Project"}, "ground_state": {"method": "r²SCAN+rVV10", "program": "dft", "energy_above_hull_meV_per_atom": 0, "magnetic_order": "none"}, "notes_on_the_results": {"notes": ["Of the sites that DFT relaxed, the cheapest is Cu2.", "Relaxing moves the nearest atoms: 4 Te by 0.04 Å inwards on average; 2 Cu by 0.01 Å outwards; 1 Zr by 0.07 Å inwards.", "The defect shifts the Fermi level of so small a cell, so the energy can lie 0.5 eV above a lone defect's.", "A learned potential (PET-OMat) gave DFT its first guesses, and found no other low minimum by pushing the atoms around this vacancy. Also relaxed: Cu1, 0.64 eV higher (its largest move is Te's 0.10 Å). That comparison is only on the relaxation's coarser k-points."]}, "run_times": {"this_property": ["The learned potential PET-OMat, relaxations of a supercell with a vacancy (47 atoms, 2 defect positions): 35 s on 16 vCPUs (AMD EPYC).", "r²SCAN+rVV10 relaxation in a fixed cell, 3 runs (18 k-points): from 64 s (48 atoms, 4 steps) to 2.7 min (47 atoms, 6 steps) on 16 vCPUs (Intel Xeon), summing to 5.1 min.", "r²SCAN+rVV10 single point, 8 runs: from 65 s (47 atoms, 18 k-points) to 4.9 min (47 atoms, 150 k-points) on 16 vCPUs (Intel Xeon), summing to 19 min.", "r²SCAN+rVV10 single point (12 atoms, 72 k-points): 29 s on 4 vCPUs (Intel Xeon).", "Together these used 6.7 vCPU-hours.", "Its runs, timed or not, include those on the perfect crystal, but not any shared ones behind its element's energy."]}}